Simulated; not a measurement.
{"formula": "Na3Mn2TaS6", "space_group": "C2/m", "property": "refractive index and optical absorption", "method": {"name": "r²SCAN by independent particles, moved to HSE06's gap, without excitons, local fields, phonons or spin–orbit coupling", "program": "dft", "known_error": "We have no test on magnets, and in our tests on 54 other crystals with direct gaps over 1.2 eV, it missed the refractive index measured below the gap by 3% on average."}, "notes": ["In a magnet one shift for all transitions is crude, and those within an ion's own shell, which colour many such crystals, are missing.", "The onsets share the error of HSE06's gap. In our tests on 44 magnetic insulators of 3d metals, HSE06 missed the measured gap, mostly an edge of absorption, by 0.7 eV on average, and was usually too wide.", "Coordinates of k are in the reciprocal axes of the conventional cell.", "The remaining notes are on the crystal's structure and ground state.", "r²SCAN can choose the wrong magnetic order, or give one to a crystal that really has none."], "caution": "The crystal's structure or ground state is in some doubt; see the notes after the results.", "structure": {"cell": {"a": 6.422, "b": 11.127, "c": 6.856, "beta": 108.25}, "sites": [["Na", "2a", 0, 0, 0], ["Na", "4g", 0, 0.3299, 0], ["Mn", "4h", 0, 0.1662, 0.5], ["Ta", "2d", 0, 0.5, 0.5], ["S", "4i", 0.253, 0, 0.7129], ["S", "8j", 0.2307, 0.3404, 0.7135]], "relaxed_in": "r²SCAN", "starting_structure": "a calculated one from the Alexandria database"}, "values": {"refractive_index_at_long_wavelengths": 2.69, "electronic_permittivity": 7.24, "refractive_index_at_589_nm": 3.15, "refractive_index_at_589_nm_by_polarisation": {"at 45° from a": 2.91, "along b": 3.46, "at 27° from c": 3.08}, "birefringence_at_long_wavelengths": 0.419, "birefringence_at_589_nm": 0.553, "abbe_number": null, "onset_of_direct_absorption_at_1_per_μm_eV": 1.65, "onset_above_band_gap_eV": 0.1, "onset_of_direct_absorption_at_10_per_μm_eV": 1.87, "direct_absorption_at_589_nm_per_μm": 30, "efficiency_of_an_ideal_solar_cell_0.5_μm_thick_by_direct_absorption_percent": 28.2}, "ground_state": {"method": "r²SCAN", "program": "dft", "energy_above_hull_meV_per_atom": 19, "magnetic_order": "antiferromagnetic"}, "notes_on_the_results": {"notes": ["Every transition is moved up by 0.75 eV, which makes the least direct gap 1.59 eV, as in HSE06. The band gap in HSE06 is 1.55 eV, and without phonons nothing is absorbed between the two.", "The transition across r²SCAN's least direct gap, at the zone-boundary point k = (0, 1, 0), is weak: its Kane energy 2|p|²/m is 0.26 eV, as a mean over polarisations. The first transition at that point whose mean Kane energy is 1 eV or more lies 2.22 eV higher.", "Some polarisation reaches 1 per μm at 1.60 eV, and at 1.92 eV all of them do, a spread of 0.32 eV. The first polarisation lies along a and the last perpendicular to the ab plane, 89° apart.", "Up to 9 eV, the mean ε₂, smoothed by 0.1 eV, has peaks of 7.3 at 2.1 eV, 5.5 at 3.4 eV, 5.5 at 3.9 eV and 6.5 at 6.7 eV.", "Light of 589 nm lies above the direct gap, so the index there is the real part of a complex one, which we haven't tested and which can change fast with the wavelength. The mean index doesn't rise from 656 nm to 486, where it is 3.42 and 2.35, so it has no Abbe number.", "Sunlight (AM1.5G) offers 27.1 mA/cm² above the band gap of 1.55 eV, of which a film 500 nm thick on a mirror, with no reflection at its front, absorbs 24.4. With only the radiative loss of a perfect absorber with that gap, a film's efficiency would be 28.2%.", "The remaining notes are on the crystal's structure and ground state.", "Without a U, the gap in r²SCAN of a compound with moments on an open d shell can be several times too narrow."]}, "run_times": {"this_property": ["HSE06 single point with band energies (12 atoms, 36 k-points, bands at 4 k-points, spin-polarised): 55 s on 16 vCPUs (Intel Xeon).", "r²SCAN single point with independent-particle optics (12 atoms, 180 k-points, 114 bands, k·p interpolation between the k-points, spin-polarised): 92 s on 16 vCPUs (Intel Xeon).", "r²SCAN single point with independent-particle optics (12 atoms, 180 k-points, 1 k-point for the optics, 33 empty bands, spin-polarised): 51 s on 16 vCPUs (Intel Xeon).", "Together these used 53 vCPU-minutes."]}}